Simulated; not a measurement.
{"formula": "K3Mg2PuCl9", "space_group": "P-3m1", "property": "Bader charges", "method": {"name": "r²SCAN+U (U = 1 eV on Pu), with Bader's analysis of the density", "program": "our DFT code", "known_error": "In our tests on over 100 crystals, our DFT code's and VASP's mean charges of an element differed by 0.01 e in the median, and by about 0.3 e at most, in perchlorates, where our DFT code's match a calculation with all the electrons."}, "notes": ["A Bader charge is not an oxidation state: in a salt it's usually smaller, and in an alloy it also counts how the atoms share the space.", "Our own script averages the atoms' charges, and gives any maximum of the density on a bond between two like atoms of a non-metal or metalloid to those atoms.", "The values leave out spin–orbit coupling.", "The remaining notes are on the crystal's structure and ground state.", "In our tests, r²SCAN+U put plutonium's dihalides, Pu₂Cl₅ and Pu₂Br₅ 40 to 110 meV per atom below mixtures of the metal and the trihalide. That is doubtful, since a study of the phase diagram of Pu and PuCl₃ found no lower chloride (Los Alamos report LADC-5728).", "The ground state's two gaps alone don't show whether spin–orbit coupling has inverted the bands.", "With spin–orbit coupling a gap in r²SCAN+U is usually too narrow, unless the bands are inverted, so it needn't be nearer the real one than the gap without.", "r²SCAN+U can choose the wrong magnetic order, or give one to a crystal that really has none."], "caution": "The crystal's structure or ground state is in some doubt; see the notes after the results.", "values": {"mean_charges_e": {"K": 0.9, "Mg": 1.75, "Pu": 1.57, "Cl": -0.86}, "mean_basin_volumes_Å3": {"K": 23.7, "Mg": 5.5, "Pu": 23.8, "Cl": 33.9}}, "structure": {"cell": {"a": 7.204, "c": 9.368}, "sites": [["K", "1a", 0, 0, 0], ["K", "2d", "1/3", "2/3", 0.2756], ["Mg", "2d", "1/3", "2/3", 0.8433], ["Pu", "1b", 0, 0, 0.5], ["Cl", "3e", 0.5, 0, 0], ["Cl", "6i", 0.1716, 0.8284, 0.6954]], "relaxed_in": "r²SCAN+U (U = 1 eV on Pu)", "starting_structure": "a calculated one from the Alexandria database"}, "ground_state": {"method": "r²SCAN+U", "program": "our DFT code", "energy_above_hull_meV_per_atom": 60, "magnetic_order": "ferromagnetic", "kind_of_order_is_decided_in_this_method": false}, "notes_on_the_results": {"notes": ["The basins leave out 2% of the cell, where the density is under 0.001 electrons per bohr³.", "The remaining notes are on the crystal's structure and ground state.", "The ground state's moments on plutonium are the spins alone, without the orbital moments that spin–orbit coupling brings. The real moments on plutonium, and their order, may be quite different, or they may vanish.", "The magnetic order is undecided, since the lowest states are too close to rank with confidence. The spins lie 7.2 Å or more apart and hardly couple, so they would be paramagnetic at all but the lowest temperatures.", "The gap depends on the order: in r²SCAN+U and on the same k-points, another state, with opposed spins and no net moment, has a gap that is 0.09 eV wider.", "An order of the f orbitals shifts atoms by up to 0.02 Å, which is averaged out in the structure that is given."]}, "run_times": {"this_property": ["Our DFT code, r²SCAN+U single point with Bader charges (15 atoms, 84 k-points, spin-polarised): 36 s on 16 vCPUs (Intel Xeon)."]}}